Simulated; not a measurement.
{"formula": "CsTa(AsO4)2", "space_group": "C2/m", "property": "orbital make-up of the electronic states", "method": {"name": "r²SCAN, with Löwdin's projections of the states", "program": "our DFT code", "known_error": "In our tests on 61 crystals, our DFT code and VASP agreed within 0.05 eV on a centre and 1 point on a share nine times in ten, but another choice of orbitals often changes a share by 10 to 60% of itself, and typically moves a centre by 0.1 eV, or by 0.3 for an early metal's d and 0.7 for a metal's p."}, "notes": ["Our DFT code projects the states on free atoms' orbitals, made orthogonal by Löwdin's method, and our own script averages over energy, so counts and shares are approximate.", "A shell's centre is the mean energy of the middle 80% of its filled states, over all its element's atoms, and its marks are the means around their 10% and 90% points. Its count includes its share of the bonds, so a formally empty shell has one too.", "What a shell has below the lowest energy that is counted, as in the 2s bands of N, O and F, is left out, so its count can be short.", "Energies are from the valence-band top, and states are counted down to −12 eV, or −17 for Cs 5p and As 4s. A shell may have gaps between its marks, so its centre is a mean and needn't be a level. Weight in a distant band can pull a mark far out, and the centre too.", "The shares of the highest filled and the lowest empty state are means over any states that are degenerate with them. Those within 0.3 eV can differ, since a flatter band nearby can outweigh that state.", "The rest of the states lies in shells that aren't named, such as most elements' outer s, or in no orbital, as between the atoms. Most metals' empty p shells aren't projected on, so their neighbours' counts and shares take in part of that weight.", "The empty d shell of Cs isn't projected on, so the other atoms' shares take in part of that weight.", "These states are calculated without spin–orbit coupling, which would split Cs 5p and Ta 5d.", "The remaining notes are on the crystal's structure and ground state.", "In a wide-gap oxide of Ti, V, Nb, Ta, Mo or W, the gap in r²SCAN is typically 0 to 15% below the measured edge of absorption, by our tests."], "values": {"filled_shells": {"Cs 5p": {"electrons_per_atom": 6.0, "centre_eV": -5.12, "lower_mark_eV": -5.3, "upper_mark_eV": -4.4}, "Ta 5d": {"electrons_per_atom": 2.3, "centre_eV": -4.14, "lower_mark_eV": -7.6, "upper_mark_eV": -2.1}, "As 4s": {"electrons_per_atom": 0.5, "centre_eV": -8.45, "lower_mark_eV": -9.0, "upper_mark_eV": -5.3}, "As 4p": {"electrons_per_atom": 1.2, "centre_eV": -4.5, "lower_mark_eV": -6.3, "upper_mark_eV": -1.3}, "O 2p": {"electrons_per_atom": 5.0, "centre_eV": -2.25, "lower_mark_eV": -6.0, "upper_mark_eV": -0.2}}, "shares_within_0.3_eV_of_the_valence_band_top_percent": {"O 2p": 95, "As 4p": 2, "the rest": 3}, "shares_within_0.3_eV_of_the_conduction_band_bottom_percent": {"Ta 5d": 58, "O 2p": 16, "As 4s": 14, "As 4p": 2, "the rest": 10}, "shares_of_the_highest_filled_state_percent": {"O 2p": 97, "As 4p": 1, "the rest": 2}, "shares_of_the_lowest_empty_state_percent": {"Ta 5d": 58, "As 4s": 15, "O 2p": 15, "As 4p": 2, "the rest": 10}}, "structure": {"cell": {"a": 8.804, "b": 5.468, "c": 8.98, "beta": 94.42}, "sites": [["Cs", "2a", 0, 0, 0], ["Ta", "2c", 0, 0, 0.5], ["As", "4i", 0.3646, 0, 0.6923], ["O", "4i", 0.218, 0, 0.5567], ["O", "4i", 0.3175, 0, 0.8638], ["O", "8j", 0.027, 0.2527, 0.3467]], "relaxed_in": "r²SCAN", "starting_structure": "a calculated one, made by putting other elements into a structure from the Materials Project or the Crystallography Open Database and relaxing it with the learned potential PET-OMat"}, "ground_state": {"method": "r²SCAN", "program": "our DFT code", "energy_above_hull_meV_per_atom": 0, "magnetic_order": "none"}, "notes_on_the_results": {"notes": ["The highest energy at which Cs 5p holds most of the states is −4.96 eV, with no empty range between that and the next filled states."]}, "run_times": {"this_property": ["Our DFT code, r²SCAN single point with density of states (12 atoms, 108 k-points, 1,008-point k-mesh for the density of states): 21 s on 16 vCPUs (AMD EPYC)."]}}